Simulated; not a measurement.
{"formula": "KTl2SbF6", "space_group": "P2_1/c", "property": "orbital make-up of the electronic states", "method": {"name": "r²SCAN, with Löwdin's projections of the states", "program": "our DFT code", "known_error": "In our tests on 61 crystals, our DFT code and VASP agreed within 0.05 eV on a centre and 1 point on a share nine times in ten, but another choice of orbitals often changes a share by 10 to 60% of itself, and typically moves a centre by 0.1 eV, or by 0.3 for an early metal's d and 0.7 for a metal's p."}, "notes": ["Our DFT code projects the states on free atoms' orbitals, made orthogonal by Löwdin's method, and our own script averages over energy, so counts and shares are approximate.", "A shell's centre is the mean energy of the middle 80% of its filled states, over all its element's atoms, and its marks are the means around their 10% and 90% points. Its count includes its share of the bonds, so a formally empty shell has one too.", "What a shell has below the lowest energy that is counted, as in the 2s bands of N, O and F, is left out, so its count can be short.", "Energies are from the valence-band top, and states are counted down to −12 eV, or −17 for K 3p, Tl 6s and Sb 5s. A shell may have gaps between its marks, so its centre is a mean and needn't be a level. Weight in a distant band can pull a mark far out, and the centre too.", "The shares of the highest filled and the lowest empty state are means over any states that are degenerate with them. Those within 0.3 eV can differ, since a flatter band nearby can outweigh that state.", "The rest of the states lies in shells that aren't named, such as most elements' outer s, or in no orbital, as between the atoms. Most metals' empty p shells aren't projected on, so their neighbours' counts and shares take in part of that weight.", "These states are calculated without spin–orbit coupling, which would split Sb 5p and Tl 6p.", "The remaining notes are on the crystal's structure and ground state.", "Without spin–orbit coupling, the gap in r²SCAN of a halide of Tl or Pb is typically about 10% too narrow.", "With spin–orbit coupling a gap in r²SCAN is usually too narrow, so it needn't be nearer the real one than the gap without."], "structure": {"cell": {"a": 6.347, "b": 6.769, "c": 11.167, "beta": 124.02}, "sites": [["K", "2a", 0, 0, 0], ["Tl", "4e", 0.2293, 0.0443, 0.7401], ["Sb", "2d", 0.5, 0, 0.5], ["F", "4e", 0.1778, 0.1676, 0.4737], ["F", "4e", 0.2571, 0.7362, 0.4371], ["F", "4e", 0.3644, 0.052, 0.2722]], "relaxed_in": "r²SCAN", "starting_structure": "a calculated one from the Alexandria database"}, "values": {"filled_shells": {"K 3p": {"electrons_per_atom": 6.0, "centre_eV": -11.99, "lower_mark_eV": -12.0, "upper_mark_eV": -11.9}, "Tl 6s": {"electrons_per_atom": 1.9, "centre_eV": -3.49, "lower_mark_eV": -5.5, "upper_mark_eV": -1.8}, "Tl 6p": {"electrons_per_atom": 0.4, "centre_eV": -3.92, "lower_mark_eV": -5.5, "upper_mark_eV": -1.8}, "Sb 5s": {"electrons_per_atom": 1.8, "centre_eV": -5.74, "lower_mark_eV": -8.8, "upper_mark_eV": -0.1}, "Sb 5p": {"electrons_per_atom": 1.0, "centre_eV": -5.28, "lower_mark_eV": -5.5, "upper_mark_eV": -4.9}, "F 2p": {"electrons_per_atom": 5.6, "centre_eV": -3.9, "lower_mark_eV": -5.4, "upper_mark_eV": -2.6}}, "shares_within_0.3_eV_of_the_valence_band_top_percent": {"F 2p": 58, "Sb 5s": 34, "Tl 6p": 3, "Tl 6s": 3, "the rest": 3}, "shares_within_0.3_eV_of_the_conduction_band_bottom_percent": {"Tl 6p": 58, "Sb 5p": 18, "F 2p": 10, "Tl 6s": 1, "the rest": 13}, "shares_of_the_highest_filled_state_percent": {"F 2p": 56, "Sb 5s": 34, "Tl 6s": 8, "the rest": 2}, "shares_of_the_lowest_empty_state_percent": {"Tl 6p": 61, "Sb 5p": 15, "F 2p": 10, "the rest": 14}}, "ground_state": {"method": "r²SCAN", "program": "our DFT code", "energy_above_hull_meV_per_atom": 94, "magnetic_order": "none"}, "notes_on_the_results": {"notes": ["The highest energy at which K 3p holds most of the states is −11.94 eV, and the next band begins 1.60 eV above that."]}, "run_times": {"this_property": ["Our DFT code, r²SCAN single point with density of states (20 atoms, 48 k-points, 432-point k-mesh for the density of states): 43 s on 16 vCPUs (Intel Xeon)."]}}